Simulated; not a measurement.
{"formula": "BaZn2Al", "space_group": "Cmcm", "property": "relaxed structure and formation energy", "method": {"name": "r²SCAN", "program": "dft", "known_error": "On alloys and other crystals with few anions or none in our tests, it missed measured formation enthalpies by 0.05 eV per atom and volumes by 1.5% on average. Its competing phases and elements may have used any of our builds. Put on one zero, their energies agreed within 0.13 meV per atom in nine of ten, but about one magnetic run in fifty ended in another state."}, "notes": ["A learned potential took the relaxation's first steps, and DFT finished it. No distortion of lower symmetry was looked for, except any that an order of spins or orbitals brings, so the crystal may be unstable against one.", "The hull is built from a list of measured and predicted phases of these elements, in the same method. Most of those were relaxed by a learned potential and then loosely by DFT, which in a few left the potential's cell as it was.", "The states at the Fermi level are averaged over about 0.1 eV.", "The formation energy is relative to bcc Ba, hcp Zn and fcc Al.", "Our list of phases has no other structure of this formula, so none was compared."], "caution": "Some of these results are doubtful; see the notes after them.", "structure": {"cell": {"a": 4.315, "b": 12.707, "c": 7.171}, "sites": [["Ba", "4c", 0, 0.0476, 0.25], ["Zn", "8f", 0, 0.3234, 0.0707], ["Al", "4c", 0, 0.7654, 0.25]], "relaxed_in": "r²SCAN", "before_relaxation": {"source": "a calculated one from the Alexandria database", "space_group": "Cmcm", "cell": {"a": 4.386, "b": 12.735, "c": 7.194}, "sites": [["Ba", "4c", 0, 0.0522, 0.25], ["Zn", "8f", 0, 0.3297, 0.0677], ["Al", "4c", 0, 0.7712, 0.25]]}}, "values": {"formation_energy_eV_per_atom": -0.231, "energy_above_hull_meV_per_atom": 50, "cohesive_energy_eV_per_atom": 2.37, "band_gap_eV": 0.0, "states_at_fermi_level_per_eV_per_atom": 0.49, "unenhanced_sommerfeld_coefficient_mJ_per_K2_per_mol_of_atoms": 1.16, "density_g_per_cm3": 4.98, "volume_Å3_per_atom": 24.58, "magnetic_order": "none", "dimensions_of_bonding": 3, "is_polar": false, "nearest_neighbours_Å": {"Zn–Al": 2.56, "Ba–Al": 3.51}, "neighbours": {"Ba": "3 Al (2 at 3.51 and 1 at 3.59 Å), 10 Zn (4 at 3.55, 2 at 3.73 and 4 at 3.80 Å) and 4 Ba (2 at 3.78 and 2 at 4.32 Å) [2 more Al at 4.30 Å]", "Zn": "3 Al (1 at 2.56 and 2 at 2.62 Å), 3 Zn (1 at 2.57 and 2 at 3.03 Å) and 5 Ba (2 at 3.55, 1 at 3.73 and 2 at 3.80 Å)", "Al": "6 Zn (2 at 2.56 and 4 at 2.62 Å) and 3 Ba (2 at 3.51 and 1 at 3.59 Å)"}, "lowest_mixture_of_other_formulas": [{"formula": "Ba2Zn9Al", "space_group": "C2", "share_of_atoms": 0.667, "formation_energy_eV_per_atom": -0.272, "structure_is_from": "our own calculations"}, {"formula": "Ba7Al10", "space_group": "R-3m", "share_of_atoms": 0.283, "formation_energy_eV_per_atom": -0.299, "structure_is_from": "the Materials Project"}, {"formula": "Ba4Al5", "space_group": "P6_3/mmc", "share_of_atoms": 0.05, "formation_energy_eV_per_atom": -0.292, "structure_is_from": "the Materials Project"}], "energy_above_that_mixture_meV_per_atom": 50}, "notes_on_the_results": {"notes": ["In a separate calculation of its elastic constants at 0 K, a strain lowered the structure's energy, so it came out mechanically unstable. These values are for it undistorted.", "No lower state came from starting with parallel spins."]}, "run_times": {"relaxation_and_ground_state": ["The learned potential PET-MAD, first guess at the structure, which DFT may not use (8 atoms): 7 s on 4 vCPUs (AMD EPYC).", "r²SCAN single point, 5 runs (8 atoms): from 9 s (162 k-points, light settings) to 17 s (480 k-points) on 4 vCPUs (Intel Xeon), summing to 63 s.", "r²SCAN relaxation (8 atoms, 192 k-points, 6 steps): 10 s on 16 vCPUs (Intel Xeon).", "r²SCAN single point with band energies (8 atoms, 216 k-points, bands at 208 k-points): 15 s on 16 vCPUs (Intel Xeon).", "Together these used 11 vCPU-minutes."]}}